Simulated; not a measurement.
{"formula": "Eu4Bi2O", "space_group": "I4/mmm", "property": "Mössbauer parameters", "of": {"nucleus": "151Eu"}, "method": {"name": "r²SCAN+rVV10", "program": "dft", "known_error": "In our tests its isomer shifts missed 26 measured ones by 1.3 mm/s on average, of a range of 14."}, "notes": ["The parameters are for atoms at rest. Velocities are for the γ ray of 21.54 keV. The coupling is eQVzz, for the ground level's tabulated quadrupole moment Q of +903 mb (Stone, IAEA, INDC(NDS)-0833, 2021). A site's number counts its element's sites in the structure's order.", "The isomer shift is against EuF₃, from the density at the nucleus by a straight line that is fitted to the measured shifts of 26 sites. It spreads the shifts of Eu(II) about half as widely again as they are measured. For Eu(III) it has held only in oxides and a fluoride. Beside Cl and Br, r²SCAN left that ion partly divalent, and its shift 4 mm/s too low. We haven't compared this nucleus's calculated couplings with measured ones.", "Spin–orbit coupling is left out, which can move the gradients at and beside Eu and Bi. In our tests it moved some heavy elements' by next to nothing, and Bi's in Bi₂Se₃ by over half.", "The gradients are those of the magnetic state, whose order, uneven filling of the orbitals or slight distortion can give a site a gradient or an asymmetry that the structure's symmetry forbids.", "In a metal, Eu that is really trivalent or of intermediate valence can come out too nearly divalent, with a shift that is several mm/s too low.", "The remaining notes are on the crystal's structure and ground state.", "r²SCAN can make the volume of a compound of divalent Eu 5% too small."], "caution": "The crystal's structure or ground state is in some doubt; see the notes after the results.", "structure": {"cell": {"a": 4.887, "c": 16.964}, "sites": [["Eu", "4c", 0, 0.5, 0], ["Eu", "4e", 0, 0, 0.1639], ["Bi", "4e", 0, 0, 0.3603], ["O", "2a", 0, 0, 0]], "relaxed_in": "r²SCAN+rVV10", "starting_structure": "a calculated one from the Materials Project"}, "values": {"sites": {"Eu1": {"isomer_shift_mm_per_s": -8.5, "quadrupole_coupling_mm_per_s": -28.64, "Vzz_1e21_V_per_m2": -22.8, "asymmetry": 0.21, "Vzz_axis": "at right angles to c (towards a neighbouring O)"}, "Eu2": {"isomer_shift_mm_per_s": -11.3, "quadrupole_coupling_mm_per_s": -3.5, "Vzz_1e21_V_per_m2": -2.78, "asymmetry": 0, "Vzz_axis": "along c (towards a neighbouring O)"}}, "mean_isomer_shift_mm_per_s": -9.9}, "ground_state": {"method": "r²SCAN+rVV10", "program": "dft", "energy_above_hull_meV_per_atom": 0, "magnetic_order": "ferromagnetic", "kind_of_order_is_decided_in_this_method": false}, "notes_on_the_results": {"notes": ["No hyperfine field is given, since in our tests at Eu and Gd its contact part was 3 to 8 times the whole measured field.", "The remaining notes are on the crystal's structure and ground state.", "The magnetic order is undecided, since the lowest states are too close to rank with confidence.", "r²SCAN puts europium's filled 4f states too high, which often closes a gap, and then makes its magnetic order unreliable. In that functional the crystal's electrons nearly fill whole bands, so the real one may well be a semiconductor.", "Spin–orbit coupling takes the ground state's density of states at the Fermi level from 0.07 to 0.17 per eV per atom.", "r²SCAN+rVV10 can choose the wrong magnetic order in a metal."]}, "run_times": {"this_property": ["r²SCAN+rVV10 single point with electric field gradients, 2 runs (7 atoms, spin-polarised): 39 s (972 k-points) and 63 s (1,944 k-points) on 16 vCPUs (AMD EPYC)."]}}